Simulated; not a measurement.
{"formula": "MgCu2", "space_group": "Fd-3m", "property": "the elastic constants, and the bulk, shear and Young's moduli", "method": {"name": "small strains, starting from the crystal as relaxed in optB86b-vdW", "program": "VASP 6.6.1", "run_in": "optB86b-vdW", "as_run": ["The strained cells have a Gaussian smearing of 0.1 eV, on a k-mesh whose supercell is about 100 Å across.", "VASP strained the relaxed crystal, in optB86b-vdW."], "in_general": "The cell is strained slightly along each independent direction, its atoms are relaxed, and the elastic constants are read from the stresses, in the ground state's own method and magnetic order. The moduli are Hill's means for a dense polycrystal at 0 K. They say how a perfect crystal gives at first, and nothing of when it yields or breaks. Our DFT code, VASP or ABINIT gives the forces and stresses, and our own scripts fit the constants to them. Outside our DFT code they also relax the atoms, and they correct VASP's stress for its cutoff."}, "notes": ["VASP strained the relaxed crystal, in optB86b-vdW."], "values": {"bulk_modulus_in_GPa": 96, "shear_modulus_in_GPa": 39, "Young's_modulus_in_GPa": 102}, "structure": {"origin_choice": 2, "cell": {"a": 6.998}, "sites": [["Mg", "8a", 0.125, 0.125, 0.125], ["Cu", "16d", 0.5, 0.5, 0.5]], "relaxed_in": "optB86b-vdW", "starting_structure": "a measured one from the Crystallography Open Database"}, "notes_on_the_results": {"notes": ["Elastic constants in GPa (atoms relaxed under strains of about 2%): C₁₁ = 135, C₁₂ = 76.1, C₄₄ = 46.3.", "A polycrystal, by Hill's mean: bulk modulus 95.6 GPa, shear modulus 38.5 GPa, Young's modulus 102 GPa, Poisson's ratio 0.32.", "The strained cells have a Gaussian smearing of 0.1 eV, on a k-mesh whose supercell is about 100 Å across. A Gaussian smearing of 0.1 eV, as here, can hide a softness that comes from flat bands at the Fermi level, and this calculation tests neither that width nor its k-mesh."]}, "run_times": {"this_calculation": ["The learned potential PET-OMat, finite-difference Hessian to precondition DFT's relaxation, 2 runs (6 atoms): 7 s each on 4 vCPUs (AMD EPYC).", "VASP, optB86b-vdW relaxation in a fixed cell for the elastic constants, 2 runs (6 atoms, 21×21×21 k-mesh, 2 steps): 26 to 28 min each on 16 vCPUs (AMD EPYC).", "Together these used 14 vCPU-hours."]}}